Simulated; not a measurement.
{"formula": "Hf4MnPd", "space_group": "P4/mmm", "property": "orbital make-up of the electronic states", "method": {"name": "r²SCAN, with Löwdin's projections of the states", "program": "our DFT code", "known_error": "In our tests on 61 crystals, our DFT code and VASP agreed within 0.05 eV on a centre and 1 point on a share nine times in ten, but another choice of orbitals often changes a share by 10 to 60% of itself, and typically moves a centre by 0.1 eV, or by 0.3 for an early metal's d and 0.7 for a metal's p."}, "notes": ["Our DFT code projects the states on free atoms' orbitals, made orthogonal by Löwdin's method, and our own script averages over energy, so counts and shares are approximate.", "A shell's centre is the mean energy of the middle 80% of its filled states, over all its element's atoms, and its marks are the means around their 10% and 90% points. Its count includes its share of the bonds, so a formally empty shell has one too.", "Energies are from the Fermi level, and states are counted down to −12 eV, or −17 for Hf 5d. A shell may have gaps between its marks, so its centre is a mean and needn't be a level. Weight in a distant band can pull a mark far out, and the centre too.", "Densities of states are of both spins, and are converged to about 5%, except beside narrow peaks and in dips. Those at the Fermi level are averaged over about 0.1 eV, so beside a steep edge they take in its tail.", "The rest of the states lies in shells that aren't named, such as most elements' outer s, or in no orbital, as between the atoms. Most metals' empty p shells aren't projected on, so their neighbours' counts and shares take in part of that weight.", "These states are calculated without spin–orbit coupling, which would split Hf 5d.", "The remaining notes are on the crystal's structure and ground state.", "r²SCAN can give a metal moments that are too large, or that the real one lacks, and can choose the wrong order."], "structure": {"cell": {"a": 3.211, "c": 11.39}, "sites": [["Hf", "2g", 0, 0, 0.3458], ["Hf", "2h", 0.5, 0.5, 0.1645], ["Mn", "1a", 0, 0, 0], ["Pd", "1d", 0.5, 0.5, 0.5]], "relaxed_in": "r²SCAN", "starting_structure": "a calculated one from the Alexandria database"}, "values": {"filled_shells": {"Hf 5d": {"electrons_per_atom": 3.1, "centre_eV": -1.75, "lower_mark_eV": -4.2, "upper_mark_eV": -0.4}, "Mn 3d": {"electrons_per_atom": 5.5, "centre_eV": -2.9, "lower_mark_eV": -3.8, "upper_mark_eV": -1.0}, "Pd 4d": {"electrons_per_atom": 9.2, "centre_eV": -3.93, "lower_mark_eV": -4.9, "upper_mark_eV": -2.3}}, "states_at_the_fermi_level_per_eV_per_atom": 0.88, "mean_states_per_eV_per_atom_in_ranges_from_the_fermi_level": {"−1.5 to 0 eV": 0.99, "−0.3 to 0 eV": 0.8, "0 to 0.3 eV": 0.85, "0 to 1.5 eV": 0.88}, "shares_at_the_fermi_level_percent": {"Hf 5d": 61, "Mn 3d": 15, "Pd 4d": 7, "the rest": 17}, "states_at_the_fermi_level_per_eV_per_atom_of_its_element": {"Hf 5d": 0.81, "Mn 3d": 0.77, "Pd 4d": 0.38}}, "ground_state": {"method": "r²SCAN", "program": "our DFT code", "energy_above_hull_meV_per_atom": 58, "magnetic_order": "ferromagnetic"}, "notes_on_the_results": {"notes": ["Within 1.5 eV of the Fermi level the density of states, per eV and atom and averaged over about 0.1 eV, is highest (1.45) at −0.85 eV. It stays above half of that from −1.38 to +0.47 eV. Within 1.5 eV of the Fermi level it is lowest (0.69) at +0.60 eV."]}, "run_times": {"this_property": ["Our DFT code, r²SCAN single point with density of states (6 atoms, 363 k-points, 2,400-point k-mesh for the density of states, spin-polarised): 30 s on 16 vCPUs (AMD EPYC)."]}}